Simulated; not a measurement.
{"formula": "In", "space_group": "R-3m", "property": "relaxed structure and formation energy", "method": {"name": "r²SCAN", "program": "dft", "known_error": "On elements in our tests, it missed measured volumes by 1.5% on average. Its competing phases and elements may have used any of our builds. Put on one zero, their energies agreed within 0.13 meV per atom in nine of ten, but about one magnetic run in fifty ended in another state."}, "notes": ["DFT took every step of the relaxation. No distortion of lower symmetry was looked for, except any that an order of spins or orbitals brings, so the crystal may be unstable against one.", "The hull is built from a list of measured and predicted phases of these elements, in the same method. Most of those were relaxed by a learned potential and then loosely by DFT, which in a few left the potential's cell as it was.", "The states at the Fermi level are averaged over about 0.1 eV."], "caution": "Some of these results are doubtful; see the notes after them.", "structure": {"cell": {"a": 3.818, "c": 6.458}, "sites": [["In", "3a", 0, 0, 0]], "relaxed_in": "r²SCAN", "before_relaxation": {"source": "a calculated one from the Open Quantum Materials Database", "space_group": "R-3m", "cell": {"a": 3.642, "c": 7.161}, "sites": [["In", "3a", 0, 0, 0]]}}, "values": {"formation_energy_eV_per_atom": -0.004, "cohesive_energy_eV_per_atom": 2.4, "band_gap_eV": 0.0, "states_at_fermi_level_per_eV_per_atom": 0.39, "unenhanced_sommerfeld_coefficient_mJ_per_K2_per_mol_of_atoms": 0.93, "density_g_per_cm3": 7.02, "volume_Å3_per_atom": 27.18, "magnetic_order": "none", "dimensions_of_bonding": 3, "is_polar": false, "nearest_neighbours_Å": {"In–In": 3.08}, "neighbours": {"In": "6 In at 3.08 Å [octahedron, angles 77 to 103°]"}}, "measured": ["Measured on In (I4/mmm): Sommerfeld coefficient 1.67 mJ/(K²·mol of atoms).", "Measured on In (I4/mmm): Sommerfeld coefficient 1.69 mJ/(K² mol of atoms) (from the heat capacity).", "Measured on In (tetragonal, I4/mmm): Sommerfeld coefficient 1.6 mJ/(K²·mol of atoms).", "Measured on In (I4/mmm): band gap 0 eV (a metal, no gap).", "Measured on In (phase not stated): band gap 0 eV (a metal, no gap).", "Measured on In (I4/mmm): cohesive energy 243.3 kJ/mol, or 2.522 eV per atom (standard enthalpy of atomisation).", "Measured on In (I4/mmm): cohesive energy 2.52 eV per atom (0 K).", "Measured on In (I4/mmm): cohesive energy 58 kcal/mol (298 K).", "Measured on In (A6, I4/mmm): density 7.31 g/cm³ (298 K).", "Measured on In (distorted ccp, I4/mmm): density 7.31 g/cm³.", "Measured on In (face-centred tetragonal, I4/mmm): density 7.3 g/cm³ (293 K).", "Measured on In (I4/mmm): volume 26.02 Å³/atom (diffraction).", "Measured on In (I4/mmm): volume 25.49 Å³/atom (diffraction)."], "notes_on_the_results": {"notes": ["Started from a learned potential's guess instead, DFT relaxes the crystal into another form, which isn't clearly lower.", "The formation energy is relative to tetragonal In.", "Another structure of this formula, a measured one (COD 2100456) in space group I4/mmm, lies 4 meV per atom above the crystal, which counts as a tie, and its volume is about 4% smaller.", "No moments survive from a start with parallel spins."]}, "run_times": {"relaxation_and_ground_state": ["The learned potential PET-MAD, first guess at the structure, which DFT may not use (1 atom): 14 s on 4 vCPUs (AMD EPYC).", "r²SCAN single point, 2 runs (1 atom, 7×7×7 k-mesh, spin-polarised): 4 s each on 4 vCPUs (AMD EPYC).", "r²SCAN relaxation, 6 runs (1 atom): from 6 s (1,500 k-points, 4 steps) to 39 s (21×21×21 k-mesh, 16 steps) on 4 vCPUs (AMD EPYC), summing to 94 s.", "r²SCAN single point with band energies (1 atom, 1,944 k-points, bands at 846 k-points): 12 s on 4 vCPUs (Intel Xeon).", "Together these used 8.5 vCPU-minutes."]}}